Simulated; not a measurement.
{"formula": "Zr3Te4", "space_group": "C2/m", "property": "surface energy and work function", "of": {"face": "(4 0 -1)", "terminations": ["Te, with Zr at 1.29 Å, Te at 1.71 Å and Zr at 2.77 Å beneath it as cut", "Te, with Te at 2.07 Å, Zr at 2.21 Å and Zr at 3.36 Å beneath it as cut"]}, "method": {"name": "r²SCAN+rVV10 on a slab", "program": "dft", "known_error": "In our r²SCAN tests, work functions were 0.2 eV too low on average and up to 0.7 (37 faces of 16 crystals), and five elements' mean surface energies within 21% of measurement; compounds' are untested."}, "notes": ["The surface stress is rough: in our test on one face of a metal, it went from 0.8 to 1.9 N/m with the mesh and the thickness.", "The cut isn't flat, but goes round some atoms.", "The cut breaks 11.9 Zr–Te (2.88 to 3.13 Å) and 2.0 Zr–Zr (3.34 Å) bonds per nm², for the two new faces together.", "The slab's two sides differ, so its energy and stress are their means, and any pair of numbers is in the order of the terminations.", "The slab is bare and stoichiometric. A learned potential (PET-OMat) chose its cut and starting positions, from which r²SCAN+rVV10 relaxed it, with its middle held. A reconstruction may have been missed, and no other thickness was tried.", "The values leave out spin–orbit coupling."], "caution": "Some of these results are doubtful; see the notes after them.", "structure": {"cell": {"a": 15.134, "b": 3.926, "c": 7.294, "beta": 118.45}, "sites": [["Zr", "2a", 0, 0, 0], ["Zr", "4i", 0.2494, 0, 0.3022], ["Te", "4i", 0.1031, 0, 0.449], ["Te", "4i", 0.3643, 0, 0.0412]], "relaxed_in": "r²SCAN+rVV10", "starting_structure": "a guess, made by putting other elements into another crystal's structure, and relaxing or resizing it with learned potentials", "slab": {"atoms": 28, "thickness_A": 15.1, "surface_cell": {"a": 3.93, "b": 12.99, "gamma": 81.3}}}, "values": {"mean_surface_energy_J_per_m2": 0.83, "work_function_eV": [4.43, 4.65], "mean_tensile_surface_stress_averaged_over_directions_N_per_m": 0.6, "outer_atoms_move_out_from_slab_middle_A": [{"Te": -0.2}, {"Te": -0.41}]}, "ground_state": {"method": "r²SCAN+rVV10", "program": "dft", "energy_above_hull_meV_per_atom": 14, "magnetic_order": "none"}, "notes_on_the_results": {"notes": ["Relaxing moves Te atoms by up to 1.0 Å, so the values are of a face that has rearranged, and may no longer end as it was cut.", "Another cut of this face gives 0.84 J/m², as the mean of its two sides.", "The remaining notes are on the crystal's structure and ground state.", "Another structure of this formula, one built by analogy with a form of Hf₃Te₄, in space group P6_3/m, lies 13 meV per atom below the crystal."]}, "run_times": {"this_property": ["The learned potential PET-OMat, first guess at the structure, which DFT may not use (7 atoms): 4 s on 4 vCPUs (AMD EPYC).", "The learned potential PET-OMat, screening and relaxations of candidate slabs, 3 runs (at most 112 atoms): from 90 s (1 face) to 3.4 min (15 faces) on 16 vCPUs, summing to 7.1 min.", "r²SCAN+rVV10 relaxation in a fixed cell, 4 runs (cell with vacuum): from 33 s (14 atoms, 50 k-points, 5 steps) to 2.5 min (28 atoms, 30 k-points, 6 steps) on 16 vCPUs (Intel Xeon), summing to 6.8 min.", "r²SCAN+rVV10 single point, 7 runs: from 37 s (7 atoms, 1,078 k-points) to 2.0 min (28 atoms, 70 k-points, cell with vacuum) on 16 vCPUs (Intel Xeon), summing to 8.1 min.", "Together these used 5.9 vCPU-hours.", "These runs were for 4 cuts of its faces together."]}}